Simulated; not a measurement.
{"formula": "CaAuZn", "space_group": "Imm2", "property": "plasma frequency and Fermi velocity", "method": {"name": "r²SCAN", "program": "The DFT code and BoltzTraP2 26.3.1", "known_error": "In our tests on 28 metals, its plasma frequencies missed the measured ones by 13% in the median and were mostly too high, most of all in the magnets Fe and FeSn, at 1.7 and 2.6 times the measured."}, "notes": ["BoltzTraP2 interpolated the bands from 698 irreducible k-points. The sums over the Fermi surface are at 300 K, without spin–orbit coupling. The plasma frequency is Drude's, unscreened. All electrons are taken to have one mean free path λ, which isn't calculated. Correlations that make electrons heavier are left out."], "caution": "The crystal's structure or ground state is in some doubt; see the notes after the results.", "structure": {"cell": {"a": 4.447, "b": 7.481, "c": 7.732}, "sites": [["Ca", "2a", 0, 0, 0], ["Ca", "2b", 0, 0.5, 0.0868], ["Au", "4d", 0, 0.2169, 0.3848], ["Zn", "4d", 0, 0.3131, 0.7123]], "relaxed_in": "r²SCAN", "starting_structure": "a calculated one from the Open Quantum Materials Database"}, "values": {"plasma_frequency_eV": 4.96, "rms_fermi_velocity_1e5_m_per_s": 6.33, "resistivity_times_mean_free_path_1e-16_ohm_m2": 14.4, "lowest_plasma_frequency_eV": 3.69, "highest_plasma_frequency_eV": 5.77, "resistivity_times_mean_free_path_along_best_axis_1e-16_ohm_m2": 11.4, "resistivity_times_mean_free_path_along_worst_axis_1e-16_ohm_m2": 21.3}, "ground_state": {"method": "r²SCAN", "program": "dft", "energy_above_hull_meV_per_atom": 21, "magnetic_order": "none"}, "notes_on_the_results": {"notes": ["The plasma frequency is 5.77 eV along a, 5.17 along c and 3.69 along b, with a root mean square of 4.96. On their own k-mesh, these sums have 0.50 states per eV and atom at the Fermi level.", "The resistivity times λ is 11.4 × 10⁻¹⁶ Ω m² along a, 13.5 along c and 21.3 along b, with a harmonic mean of 14.4.", "The remaining notes are on the crystal's structure and ground state.", "The crystal lies 21 meV per atom above another structure of this formula, one built by analogy with a form of CaAuCd, in space group Pnma."]}, "run_times": {"this_property": ["r²SCAN single point with band energies (6 atoms, 360 k-points, bands at 106 k-points): 17 s on 4 vCPUs (AMD EPYC).", "r²SCAN single point with band energies, 4 runs (6 atoms, 360 k-points): from 10 s (bands at 317 k-points) to 17 s (bands at 698 k-points) on 16 vCPUs (AMD EPYC), summing to 56 s.", "BoltzTraP2, band interpolation and Boltzmann transport, 3 runs (6 atoms, 5 bands): from 9 s (106 irreducible k-points) to 11 s (698 irreducible k-points) on 4 vCPUs (AMD EPYC), summing to 29 s.", "Together these used 18 vCPU-minutes."]}}